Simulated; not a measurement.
{"formula": "Cu2MgSiS4", "space_group": "I-42m", "property": "lattice thermal conductivity", "of": {"temperature_K": 600}, "method": {"name": "the phonons' Boltzmann equation with three-phonon, four-phonon and isotope scattering, and wave-like tunnelling between branches, on forces from r²SCAN", "program": "The DFT code, phono3py 4.13 and FourPhonon 1.3, with our own scripts for the force constants", "known_error": "In our test of r²SCAN near 300 K on 7 crystals with such strongly damped phonons, it was typically a factor of 1.4 from the measured value, and mostly too low."}, "notes": ["The crystal is taken as perfectly ordered, and any mixing of its elements on one kind of site, as in a solid solution, would usually lower the conductivity, and greatly if their masses differ widely.", "The conductivity is a mean over directions, for the perfect lattice as it is at 0 K, whether or not that survives to this temperature.", "The force constants were fitted to the forces in 140 randomly displaced supercells, with Born charges found by perturbation theory with r²SCAN.", "The strongest bonds set the cubic forces' share, which says little of a loosely held atom.", "The carriers' medians are weighted by the heat that each mode carries, and that of the free path needn't be the product of the other two. These medians follow whichever modes still carry the heat, so more scattering can raise them.", "Branches are counted from the lowest at each wavevector.", "The phonons' mesh has 1,210 wavevectors, and a listed mode's share of the heat is that of all its equivalent wavevectors together. The modes nearest Γ also stand for the longer waves that the mesh misses, so their shares, and those of the lowest frequencies, depend on the mesh. The four-phonon rates are sampled at random, so the lifetime and share of a mode that is scattered mostly that way can be far off.", "Tunnelling between branches is in the conductivity, and is left out of the shares of the heat and of the medians.", "The grains' walls are taken to scatter every phonon. The values by axis within one grain have the bulk crystal's tunnelling.", "Wavevectors q are in the reciprocal axes of the conventional cell.", "The remaining notes are on the crystal's structure and ground state.", "r²SCAN puts Cu's and Ag's filled d levels too high, so such a compound's gap is typically 0.6 to 1.1 eV too narrow, and can close."], "caution": "Some of these results are doubtful; see the notes after them.", "structure": {"cell": {"a": 5.391, "c": 10.228}, "sites": [["Cu", "4d", 0, 0.5, 0.25], ["Mg", "2a", 0, 0, 0], ["Si", "2b", 0, 0, 0.5], ["S", "8i", 0.2249, 0.2249, 0.3742]], "relaxed_in": "r²SCAN", "starting_structure": "a calculated one from the Open Quantum Materials Database"}, "values": {"conductivity_W_per_m_K": 2.7, "conductivity_by_axis_W_per_m_K": {"a": 2.9, "b": 2.9, "c": 2.2}, "isotopically_pure_conductivity_W_per_m_K": 2.7, "conductivity_in_100_nm_grains_W_per_m_K": 1.8, "conductivity_by_axis_within_one_100_nm_grain_W_per_m_K": {"a": 1.9, "b": 1.9, "c": 1.4}, "frequency_below_which_heat_is_carried_in_100_nm_grains_cm-1": {"50%": 51, "90%": 153}, "percent_of_heat_by_the_lowest_three_branches_in_100_nm_grains": 79, "lattice_thermal_diffusivity_mm2_per_s": 1.3, "isochoric_heat_capacity_MJ_per_m3_K": 2.15, "heat_carriers": {"median_free_path_nm": 45, "median_speed_km_per_s": 2.9, "median_lifetime_ps": 14, "percent_of_heat_capacity_that_carries_half_the_heat": 0.34}, "frequency_below_which_heat_is_carried_cm-1": {"50%": 40, "90%": 124}, "percent_of_heat_by_frequency_cm-1": {"0 to 20": 16, "20 to 40": 33, "40 to 60": 27, "60 to 80": 11, "80 to 100": 2, "100 to 120": 2, "120 to 140": 2, "140 to 160": 3, "160 to 180": 2, "over 180": 4}, "percent_of_heat_by_branch": {"1": 41, "2": 32, "3": 15, "4": 1, "5": 1, "6": 0, "7 to 24": 11}, "modes_that_carry_the_most_heat": [{"branch": 1, "at": "q = (1/11, 0, 0)", "equivalent_wavevectors": 4, "frequency_cm-1": 18, "speed_km_per_s": 3.2, "lifetime_ps": 130, "percent_of_heat": 8.7}, {"branch": 2, "at": "q = (1/11, 0, 0)", "equivalent_wavevectors": 4, "frequency_cm-1": 20, "speed_km_per_s": 3.4, "lifetime_ps": 70, "percent_of_heat": 5.2}, {"branch": 1, "at": "q = (1/11, 0, 1/5)", "equivalent_wavevectors": 8, "frequency_cm-1": 20, "speed_km_per_s": 2.3, "lifetime_ps": 69, "percent_of_heat": 4.6}, {"branch": 3, "at": "q = (1/11, 0, 0)", "equivalent_wavevectors": 4, "frequency_cm-1": 32, "speed_km_per_s": 5.4, "lifetime_ps": 18, "percent_of_heat": 3.5}, {"branch": 2, "at": "q = (1/11, 0, 1/5)", "equivalent_wavevectors": 8, "frequency_cm-1": 31, "speed_km_per_s": 3.3, "lifetime_ps": 25, "percent_of_heat": 3.4}, {"branch": 3, "at": "q = (1/11, 0, 1/5)", "equivalent_wavevectors": 8, "frequency_cm-1": 50, "speed_km_per_s": 5.3, "lifetime_ps": 9.1, "percent_of_heat": 3.1}, {"branch": 1, "at": "q = (1/11, 1/11, 0)", "equivalent_wavevectors": 4, "frequency_cm-1": 19, "speed_km_per_s": 2.3, "lifetime_ps": 81, "percent_of_heat": 2.5}, {"branch": 1, "at": "q = (1/11, 1/11, 1/5)", "equivalent_wavevectors": 8, "frequency_cm-1": 27, "speed_km_per_s": 2.5, "lifetime_ps": 33, "percent_of_heat": 2.3}], "heat_capacity_weighted_anharmonic_linewidth_percent_of_frequency": 6.2, "cubic_forces_at_classical_thermal_displacements_percent_of_harmonic": 28, "four_phonon_percent_of_heat_carrying_phonons_scattering": 23, "tunnelling_percent_of_conductivity": 10}, "ground_state": {"method": "r²SCAN", "program": "dft", "energy_above_hull_meV_per_atom": 3, "magnetic_order": "none"}, "notes_on_the_results": {"notes": ["The conductivity would be 29% higher without four-phonon scattering, and unchanged in the relaxation-time approximation.", "Our own correction for the longest sound waves, which phono3py's mesh samples poorly, gives 16% of the conductivity.", "Tunnelling isn't calculated again for the mean values without four-phonon scattering, with one isotope of each element and in grains, but is held at 0.26 W/(m K).", "By the fitted force constants, the lowest optical mode at Γ is 87 cm⁻¹, moving the atoms mostly along c, with 92% of its kinetic energy on Cu; and the lowest mode of the waves that double the cell, at q = (1/2, 1/2, 0), is 61 cm⁻¹, moving the atoms mostly perpendicular to c, with 78% of its kinetic energy on Cu and 22% on S.", "At 600 K its phonons are strongly damped. Heat then also shifts their frequencies, which is left out, and can change the value by a third or more.", "A separate calculation of its harmonic spectrum, by frozen waves, found no imaginary mode at its own wavevectors."]}, "run_times": {"this_property": ["Drawing of randomly displaced supercells: 1 s on 4 vCPUs (Intel Xeon).", "r²SCAN single point, 46 runs: from 8 s to 28 s (both of those: 40 atoms, 12 k-points) on 16 vCPUs (AMD EPYC), summing to 9.5 min.", "r²SCAN single point, 98 runs: from 12 s (24 atoms, 12 k-points) to 30 s (40 atoms, 9 k-points) on 4 vCPUs (AMD EPYC), summing to 33 min.", "r²SCAN DFPT permittivity and Born charges with their ground state (8 atoms, 5×5×5 k-mesh, further k-points of its own for the field's response): 10 s on 16 vCPUs (AMD EPYC).", "phono3py and FourPhonon, phonon Boltzmann transport with three-phonon scattering and randomly sampled four-phonon processes, after a fit of force constants to given forces (8 atoms, 1,210 three-phonon q-points): 2.7 min on 16 vCPUs (AMD EPYC).", "Together these used 5.5 vCPU-hours."]}}